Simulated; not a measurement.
{"formula": "SrZnSbH", "space_group": "P4/nmm", "property": "plasma frequency and Fermi velocity", "method": {"name": "r²SCAN", "program": "The DFT code and BoltzTraP2 26.3.1", "known_error": "In our tests on 28 metals, its plasma frequencies missed the measured ones by 13% in the median and were mostly too high, most of all in the magnets Fe and FeSn, at 1.7 and 2.6 times the measured."}, "caution": "Some of these results are doubtful; see the notes after them.", "values": {"plasma_frequency_eV": null, "rms_fermi_velocity_1e5_m_per_s": null, "resistivity_times_mean_free_path_1e-16_ohm_m2": null}, "structure": {"origin_choice": 2, "cell": {"a": 4.331, "c": 9.157}, "sites": [["Sr", "2c", 0.25, 0.25, 0.3615], ["Zn", "2a", 0.75, 0.25, 0], ["Sb", "2c", 0.25, 0.25, 0.8173], ["H", "2b", 0.75, 0.25, 0.5]], "relaxed_in": "r²SCAN", "starting_structure": "a calculated one, made by putting other elements into a structure from the Materials Project or the Crystallography Open Database and relaxing it with the learned potential PET-OMat"}, "ground_state": {"method": "r²SCAN", "program": "dft", "energy_above_hull_meV_per_atom": 94, "magnetic_order": "none"}, "notes_on_the_results": {"notes": ["BoltzTraP2 interpolated the bands from 288 irreducible k-points. The sums over the Fermi surface are at 300 K, without spin–orbit coupling. The plasma frequency is Drude's, unscreened. All electrons are taken to have one mean free path λ, which isn't calculated. Correlations that make electrons heavier are left out. The figures below failed a check, so they are only a guide, and aren't given as values.", "The plasma frequency is 0.32 eV in the ab plane and 0.10 along c, with a root mean square of 0.27. The root-mean-square velocity is 2.45 × 10⁵ m/s. On their own k-mesh, these sums have 0.010 states per eV and atom at the Fermi level.", "The resistivity times λ is 1500 × 10⁻¹⁶ Ω m² in the ab plane and 8500 along c, with a harmonic mean of 2100. A product of over 999 isn't given as a value, since it is only rough, and the k-mesh's noise can make it far too low.", "With under 0.02 states per eV and atom at the Fermi level the sums are unsure, since the k-meshes may miss or misjudge such small pockets of carriers. The valence and conduction bands overlap by next to nothing, if at all, so the number of carriers depends strongly on the temperature.", "A plasma frequency under 0.2 eV may be mostly the k-mesh's noise.", "The remaining notes are on the crystal's structure and ground state.", "The crystal lies 94 meV per atom above another structure of this formula, one from Alexandria in space group P3m1.", "The ground state's bands, in r²SCAN, touch or overlap only slightly, and that functional can close a real gap."]}, "run_times": {"this_property": ["r²SCAN single point with band energies, 2 runs (8 atoms, 294 k-points): 23 s (bands at 56 k-points) and 23 s (bands at 126 k-points) on 4 vCPUs (Intel Xeon).", "r²SCAN single point with band energies, 3 runs (8 atoms, 294 k-points): from 8 s (bands at 288 k-points) to 13 s (bands at 320 k-points) on 16 vCPUs (Intel Xeon), summing to 30 s.", "BoltzTraP2, band interpolation and Boltzmann transport, 3 runs (8 atoms, 4 bands): from 3 s (56 irreducible k-points) to 4 s (288 irreducible k-points) on 4 vCPUs (AMD EPYC), summing to 11 s.", "Together these used 12 vCPU-minutes."]}}